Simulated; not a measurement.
{"formula": "C22H8F8", "space_group": "P-1", "property": "refractive index and optical absorption", "method": {"name": "r²SCAN+rVV10 by independent particles, moved to HSE06's gap, without excitons, local fields, phonons or spin–orbit coupling", "program": "dft", "known_error": "In our tests on three crystals of molecules or rare-gas atoms the refractive index was 6 to 9% too high, partly because their relaxed cells are denser than the measured ones."}, "notes": ["Local fields, which are strong in a molecule or a molecular ion, would lower the index most along its bonds, and can halve the birefringence.", "The onsets rest on HSE06's gap, which is too narrow in such crystals, and leave out excitons, which lower a real edge and so take back much of that error, or reverse it. In our two tests, that gap lay 0.3 and 0.4 eV above the measured edge of absorption.", "Coordinates of k are in the reciprocal axes of the conventional cell.", "The remaining notes are on the crystal's structure and ground state.", "In a crystal of molecules, the gap in r²SCAN+rVV10 was typically 35 to 45% narrower than by G₀W₀ in our tests."], "values": {"refractive_index_at_long_wavelengths": 1.88, "electronic_permittivity": 3.52, "refractive_index_at_589_nm": 1.97, "refractive_index_at_589_nm_by_polarisation": {"at 19° from b": 1.52, "at 27° from a": 1.99, "at 35° from c": 2.32}, "birefringence_at_long_wavelengths": 0.67, "birefringence_at_589_nm": 0.802, "abbe_number": 12, "onset_of_direct_absorption_at_1_per_μm_eV": 3.58, "onset_above_band_gap_eV": 0.15, "onset_of_direct_absorption_at_10_per_μm_eV": 3.63, "direct_absorption_at_589_nm_per_μm": 0, "efficiency_of_an_ideal_solar_cell_0.5_μm_thick_by_direct_absorption_percent": 0.8}, "structure": {"cell": {"a": 6.261, "b": 7.009, "c": 9.538, "alpha": 75.57, "beta": 72.26, "gamma": 86.93}, "sites": [["C", "2i", 0.03, 0.365, 0.2498], ["C", "2i", 0.0318, 0.4403, 0.1023], ["C", "2i", 0.0675, 0.8798, 0.1781], ["C", "2i", 0.0941, 0.9537, 0.022], ["C", "2i", 0.1316, 0.1075, 0.714], ["C", "2i", 0.1643, 0.4886, 0.937], ["C", "2i", 0.1804, 0.6365, 0.6391], ["C", "2i", 0.2952, 0.9411, 0.907], ["C", "2i", 0.3153, 0.0182, 0.7566], ["C", "2i", 0.3719, 0.5681, 0.678], ["C", "2i", 0.3688, 0.4917, 0.8305], ["H", "2i", 0.177, 0.3075, 0.2821], ["H", "2i", 0.1927, 0.695, 0.5204], ["H", "2i", 0.5201, 0.4409, 0.8586], ["H", "2i", 0.5299, 0.5762, 0.5888], ["F", "2i", 0.1514, 0.1753, 0.5672], ["F", "2i", 0.238, 0.7967, 0.226], ["F", "2i", 0.4729, 0.8512, 0.9413], ["F", "2i", 0.4935, 0.9927, 0.3501]], "relaxed_in": "r²SCAN+rVV10", "starting_structure": "a measured one from the Crystallography Open Database"}, "ground_state": {"method": "r²SCAN+rVV10", "program": "dft", "energy_above_hull_meV_per_atom": 388, "magnetic_order": "none"}, "notes_on_the_results": {"notes": ["Every transition is moved up by 0.69 eV, which makes the least direct gap 3.44 eV, as in HSE06. That is also its band gap, to within 0.02 eV.", "The transition across r²SCAN+rVV10's least direct gap, at the zone-boundary point k = (0.5, 0, 0), is forbidden or nearly so: its Kane energy 2|p|²/m is under 0.01 eV. The first transition at that point whose mean Kane energy is 1 eV or more lies 0.63 eV higher.", "Some polarisation reaches 1 per μm at 3.56 eV, and at 4.08 eV all of them do, a spread of 0.51 eV. The first polarisation lies at 29° from b and the last at 17° from b, 46° apart. In between, the strongest absorption falls back to 0.22 per μm, at 3.84 eV.", "Up to 10 eV, the mean ε₂, smoothed by 0.1 eV, has 5 peaks, of which the lowest in energy and the most prominent are 0.72 at 3.7 eV, 8.1 at 4.2 eV, 9.6 at 4.7 eV and 4.1 at 5.9 eV.", "The remaining notes are on the crystal's structure and ground state.", "Its volume ends 6% smaller than in the measured structure from which it began. The calculation leaves out thermal and zero-point expansion."]}, "run_times": {"this_property": ["HSE06 single point with band energies (38 atoms, 30 k-points, bands at 8 k-points): 34 s on 16 vCPUs (AMD EPYC).", "r²SCAN+rVV10 single point with independent-particle optics (38 atoms, 48 k-points, 169 bands, k·p interpolation between the k-points): 27 s on 16 vCPUs (AMD EPYC).", "r²SCAN+rVV10 single point with independent-particle optics (38 atoms, 48 k-points, 1 k-point for the optics, 54 empty bands): 22 s on 16 vCPUs (AMD EPYC).", "Together these used 22 vCPU-minutes."]}}